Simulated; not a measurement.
{"formula": "Sr3Pt4Zn4", "space_group": "Immm", "property": "Bader charges", "method": {"name": "r²SCAN, with Bader's analysis of the density", "program": "our DFT code", "known_error": "In our tests on over 100 crystals, our DFT code's and VASP's mean charges of an element differed by 0.01 e in the median, and by about 0.3 e at most, in perchlorates, where our DFT code's match a calculation with all the electrons."}, "notes": ["Sites are numbered by element in the order of the structure's list, and are given only where an element's atoms differ by 0.05 e or more.", "A Bader charge is not an oxidation state: in a salt it's usually smaller, and in an alloy it also counts how the atoms share the space.", "Our own script averages the atoms' charges, and gives any maximum of the density on a bond between two like atoms of a non-metal or metalloid to those atoms.", "Electrons between the atoms, as in an electride, count as an atom's unless the density has a maximum there.", "The values leave out spin–orbit coupling."], "structure": {"cell": {"a": 4.284, "b": 4.292, "c": 26.105}, "sites": [["Sr", "2a", 0, 0, 0], ["Sr", "4j", 0.5, 0, 0.3525], ["Pt", "4i", 0, 0, 0.449], ["Pt", "4j", 0.5, 0, 0.1964], ["Zn", "4i", 0, 0, 0.2501], ["Zn", "4j", 0.5, 0, 0.1]], "relaxed_in": "r²SCAN", "starting_structure": "a calculated one from the Alexandria database"}, "values": {"mean_charges_e": {"Sr": 1.42, "Pt": -1.29, "Zn": 0.22}, "charges_of_unlike_sites_e": {"Pt1": -1.24, "Pt2": -1.33, "Zn1": 0.37, "Zn2": 0.07}, "mean_basin_volumes_Å3": {"Sr": 18.7, "Pt": 29.3, "Zn": 16.7}}, "ground_state": {"method": "r²SCAN", "program": "our DFT code", "energy_above_hull_meV_per_atom": 12, "magnetic_order": "none"}, "run_times": {"this_property": ["Our DFT code, r²SCAN single point with Bader charges (11 atoms, 400 k-points): 46 s on 4 vCPUs (AMD EPYC)."]}}